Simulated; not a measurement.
{"formula": "Na5Eu4Si4O16F", "space_group": "I-4", "property": "Bader charges", "method": {"name": "r²SCAN, with Bader's analysis of the density", "program": "our DFT code", "known_error": "In our tests on over 100 crystals, our DFT code's and VASP's mean charges of an element differed by 0.01 e in the median, and by about 0.3 e at most, in perchlorates, where our DFT code's match a calculation with all the electrons."}, "notes": ["Sites are numbered by element in the order of the structure's list, and are given only where an element's atoms differ by 0.05 e or more.", "A Bader charge is not an oxidation state: in a salt it's usually smaller, and in an alloy it also counts how the atoms share the space.", "Our own script averages the atoms' charges, and gives any maximum of the density on a bond between two like atoms of a non-metal or metalloid to those atoms.", "The remaining notes are on the crystal's structure and ground state.", "r²SCAN puts Eu's filled 4f levels too high, which narrows the gap of a compound of divalent Eu or closes it, and its volume can be 5% too small. It also binds trivalent Eu too weakly, by about 0.6 eV for each Eu atom beyond its usual error, in our test against measurement.", "Beside the open 4f shell of trivalent Ce, Eu or Yb, the gap in r²SCAN usually opens at the 4f levels, and was 4 to 8 times too narrow in our tests on five oxides.", "r²SCAN can choose the wrong magnetic order, or give one to a crystal that really has none."], "caution": "The crystal's structure or ground state is in some doubt; see the notes after the results.", "values": {"mean_charges_e": {"Na": 0.89, "Eu": 2.16, "Si": 3.3, "O": -1.59, "F": -0.84}, "charges_of_unlike_sites_e": {"O1": -1.58, "O2": -1.58, "O3": -1.63, "O4": -1.56}, "mean_basin_volumes_Å3": {"Na": 8.8, "Eu": 14.4, "Si": 2.8, "O": 15.8, "F": 12.3}}, "structure": {"cell": {"a": 11.755, "c": 5.463}, "sites": [["Na", "2a", 0, 0, 0], ["Na", "8g", 0.0883, 0.3932, 0.4879], ["Eu", "8g", 0.1166, 0.817, 0.4741], ["Si", "8g", 0.1019, 0.2483, 0.9887], ["O", "8g", 0.0325, 0.2083, 0.7458], ["O", "8g", 0.0491, 0.1889, 0.2312], ["O", "8g", 0.1066, 0.3863, 0.0168], ["O", "8g", 0.2045, 0.7677, 0.0659], ["F", "2b", 0, 0, 0.5]], "relaxed_in": "r²SCAN", "starting_structure": "a calculated one from the Materials Project"}, "ground_state": {"method": "r²SCAN", "program": "our DFT code", "energy_above_hull_meV_per_atom": 0, "magnetic_order": "ferromagnetic", "kind_of_order_is_decided_in_this_method": false}, "notes_on_the_results": {"notes": ["The remaining notes are on the crystal's structure and ground state.", "Its Eu has a moment of about 6 μB, which marks it as trivalent, or nearly so. The real trivalent ion has no moment in its ground state, since its orbital moment, which is left out here, cancels its spin. r²SCAN also puts its one empty majority-spin 4f level at or just above the Fermi level, which closes any real gap or makes it far too narrow.", "The magnetic order is undecided, since the lowest states are too close to rank with confidence.", "The gap depends on the order: in r²SCAN and on the same k-points, another state, with opposed spins and no net moment, has a gap that is 0.09 eV wider."]}, "run_times": {"this_property": ["Our DFT code, r²SCAN single point with Bader charges (30 atoms, 160 k-points, spin-polarised): 3.0 min on 16 vCPUs (AMD EPYC)."]}}